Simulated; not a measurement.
{"formula": "Y2WCrSi2C", "space_group": "Cm", "property": "magnetic ground state among collinear orders", "method": {"name": "r²SCAN", "program": "dft", "known_error": "On metals of V to Ni other than oxides and halides in our tests, it told rightly whether a magnet has a net moment or is an antiferromagnet in 82 of 96, made strong magnets' net moments 14% too large on average, and gave moments to 13 of 22 that have no magnetic order. Its competing phases and elements may have used any of our builds. Put on one zero, their energies agreed within 0.13 meV per atom in nine of ten, but about one magnetic run in fifty ended in another state."}, "notes": ["The moments are spins alone, and a site's is that within a sphere whose radius is about 0.4 of its atom's shortest bond.", "A label such as Si1 counts that element's sites, in the structure's order.", "The values with spin–orbit coupling rest on a further run, with no atom moved and the spins started along c. All the others leave it out.", "Moments that are too large can reverse the polarisation's sign, as they do in iron.", "r²SCAN puts the magnetic metals Cr, Fe and Co too low in energy beside many of their compounds, so one that has been made can seem unstable, most of all where that element is among its competing phases.", "In our tests r²SCAN made most magnetic metals' net moments too large, a few by over half. A weak moment can be several times too large, and even a large one may not be real."], "caution": "Some of these results are doubtful; see the notes after them.", "values": {"magnetic_order": "ferromagnetic", "kind_of_order_is_decided_in_this_method": true, "net_moment_μB_per_formula_unit": 0.67, "magnetisation_T": 0.067, "site_moments_μB": {"W": -0.1, "Cr": 0.96, "Si1": -0.03, "C": -0.06}, "spin_polarisation_at_fermi_level_percent": -16, "with_spin_orbit": {"sizes_of_spin_moments_μB": {"Cr": 0.98}, "net_spin_moment_μB_per_formula_unit": 0.72}, "without_it_on_the_same_k_points": {"sizes_of_spin_moments_μB": {"Cr": 0.98}, "net_spin_moment_μB_per_formula_unit": 0.71}, "list_of_orders": [{"order": "parallel spins", "energy_meV_per_magnetic_atom": 0}, {"order": "spins opposed in none of the Cr–Cr pairs at 3.80 Å, none at 5.73 Å, all at 6.19 Å and all at 7.06 Å", "energy_meV_per_magnetic_atom": 2.0}, {"order": "spins opposed in none of the Cr–Cr pairs at 3.80 Å, all at 5.73 Å, none at 6.19 Å and all at 7.06 Å", "energy_meV_per_magnetic_atom": 5.7}, {"order": "spins opposed in none of the Cr–Cr pairs at 3.80 Å, all at 5.73 Å, all at 6.19 Å and none at 7.06 Å", "energy_meV_per_magnetic_atom": 10.5}, {"order": "spins opposed in all of the Cr–Cr pairs at 3.80 Å, half at 5.73 Å, half at 6.19 Å and none at 7.06 Å (0.6 μB on Cr)", "energy_meV_per_magnetic_atom": 25}]}, "structure": {"cell": {"a": 10.81, "b": 3.798, "c": 7.055, "beta": 125.54}, "sites": [["Y", "2a", 0, 0, 0], ["Y", "2a", 0.147, 0, 0.589], ["W", "2a", 0.3669, 0, 0.2154], ["Cr", "2a", 0.7793, 0, 0.373], ["Si", "2a", 0.4322, 0, 0.6212], ["Si", "2a", 0.7043, 0, 0.9614], ["C", "2a", 0.579, 0, 0.2975]], "relaxed_in": "r²SCAN", "starting_structure": "a calculated one from the Open Quantum Materials Database"}, "ground_state": {"method": "r²SCAN", "program": "dft", "energy_above_hull_meV_per_atom": 25}, "notes_on_the_results": {"notes": ["By their coarse meshes of k-points, the list's energies can be several meV off.", "The polarisation is averaged over about 0.1 eV, and is negative since it favours the minority spin.", "This is the lowest state found from 12 collinear starts. The list's distances and energies, per Cr, are from rougher runs with fewer k-points, on the structure relaxed from parallel spins. With the full k-points, and relaxed only where that promised a gain, the best other state lies 5.3 meV per Cr higher. The list leaves out further states, from +10.8 up."]}}